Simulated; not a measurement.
{"formula": "WOF4", "space_group": "I4", "property": "orbital make-up of the electronic states", "method": {"name": "r²SCAN+rVV10, with Löwdin's projections of the states", "program": "our DFT code", "known_error": "In our tests on 61 crystals, our DFT code and VASP agreed within 0.05 eV on a centre and 1 point on a share nine times in ten, but another choice of orbitals often changes a share by 10 to 60% of itself, and typically moves a centre by 0.1 eV, or by 0.3 for an early metal's d and 0.7 for a metal's p."}, "notes": ["Our DFT code projects the states on free atoms' orbitals, made orthogonal by Löwdin's method, and our own script averages over energy, so counts and shares are approximate.", "A shell's centre is the mean energy of the middle 80% of its filled states, over all its element's atoms, and its marks are the means around their 10% and 90% points. Its count includes its share of the bonds, so a formally empty shell has one too.", "What a shell has below the lowest energy that is counted, as in the 2s bands of N, O and F, is left out, so its count can be short.", "Energies are from the valence-band top, and states are counted down to −12 eV. A shell may have gaps between its marks, so its centre is a mean and needn't be a level. Weight in a distant band can pull a mark far out, and the centre too.", "The shares of the highest filled and the lowest empty state are means over any states that are degenerate with them. Those within 0.3 eV can differ, since a flatter band nearby can outweigh that state.", "The rest of the states lies in shells that aren't named, such as most elements' outer s, or in no orbital, as between the atoms. Most metals' empty p shells aren't projected on, so their neighbours' counts and shares take in part of that weight.", "These states are calculated without spin–orbit coupling, which would split W 5d.", "The remaining notes are on the crystal's structure and ground state.", "In a wide-gap oxide of Ti, V, Nb, Ta, Mo or W, the gap in r²SCAN+rVV10 is typically 0 to 15% below the measured edge of absorption, by our tests.", "With spin–orbit coupling a gap in r²SCAN+rVV10 is usually too narrow, so it needn't be nearer the real one than the gap without."], "structure": {"cell": {"a": 6.317, "c": 3.955}, "sites": [["W", "2a", 0, 0, 0], ["O", "2a", 0, 0, 0.4346], ["F", "8c", 0.0857, 0.2746, 0.9186]], "relaxed_in": "r²SCAN+rVV10", "starting_structure": "a calculated one from the Materials Project"}, "values": {"filled_shells": {"W 5d": {"electrons_per_atom": 2.8, "centre_eV": -3.74, "lower_mark_eV": -4.7, "upper_mark_eV": -2.1}, "O 2p": {"electrons_per_atom": 4.7, "centre_eV": -1.52, "lower_mark_eV": -4.3, "upper_mark_eV": -0.1}, "F 2p": {"electrons_per_atom": 5.4, "centre_eV": -2.05, "lower_mark_eV": -4.2, "upper_mark_eV": -0.6}}, "shares_within_0.3_eV_of_the_valence_band_top_percent": {"O 2p": 49, "F 2p": 47, "W 5d": 3, "the rest": 1}, "shares_within_0.3_eV_of_the_conduction_band_bottom_percent": {"W 5d": 68, "F 2p": 28, "O 2p": 1, "the rest": 4}, "shares_of_the_highest_filled_state_percent": {"F 2p": 51, "O 2p": 45, "W 5d": 3, "the rest": 1}, "shares_of_the_lowest_empty_state_percent": {"W 5d": 68, "F 2p": 29, "the rest": 3}}, "ground_state": {"method": "r²SCAN+rVV10", "program": "our DFT code", "energy_above_hull_meV_per_atom": 0, "magnetic_order": "none"}, "run_times": {"this_property": ["Our DFT code, r²SCAN+rVV10 single point with density of states (6 atoms, 8×8×8 k-mesh, 17×17×17 k-mesh for the density of states): 16 s on 16 vCPUs (AMD EPYC)."]}}